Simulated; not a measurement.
{"formula": "La2RhAg2", "space_group": "C2/m", "property": "electric field gradients and quadrupole couplings", "method": {"name": "r²SCAN", "program": "dft", "known_error": "In our tests on 74 crystals, 83 quadrupole couplings of various elements lay typically 10% from the measured ones, and within 25% four times in five, though small ones can be far off."}, "notes": ["The gradients are for atoms at rest. Vzz is the tensor's principal value of largest size. A coupling is the size of eQVzz/h, for the isotope's tabulated quadrupole moment Q (Stone, IAEA, INDC(NDS)-0833, 2021). A site's number counts its element's sites in the structure's order."], "caution": "Some of these results are doubtful; see the notes after them.", "structure": {"cell": {"a": 10.88, "b": 4.027, "c": 11.938, "beta": 108.43}, "sites": [["La", "4i", 0.0032, 0, 0.3391], ["La", "4i", 0.1895, 0, 0.13], ["Rh", "4i", 0.3095, 0, 0.6995], ["Ag", "4i", 0.3275, 0, 0.4552], ["Ag", "4i", 0.4603, 0, 0.1041]], "relaxed_in": "r²SCAN", "starting_structure": "a calculated one from the Alexandria database"}, "values": {"sites": {"La1": {"Vzz_1e21_V_per_m2": 6.15, "asymmetry": 0.4, "Vzz_axis": "at 84° to its shortest bond (to Rh)", "isotope": "139La", "quadrupole_coupling_size_MHz": 30.6, "highest_NQR_line_MHz": 6.46}, "La2": {"Vzz_1e21_V_per_m2": 1.39, "asymmetry": 0.85, "Vzz_axis": "at 64° to its shortest bond (to Rh)", "isotope": "139La", "quadrupole_coupling_size_MHz": 6.9, "highest_NQR_line_MHz": 1.36}, "Rh": {"Vzz_1e21_V_per_m2": -10.6, "asymmetry": 0.45}, "Ag1": {"Vzz_1e21_V_per_m2": 2.48, "asymmetry": 0.04}, "Ag2": {"Vzz_1e21_V_per_m2": -11.2, "asymmetry": 0.2}}}, "ground_state": {"method": "r²SCAN", "program": "dft", "energy_above_hull_meV_per_atom": 61, "magnetic_order": "none"}, "notes_on_the_results": {"notes": ["At Rh, Ag1 and Ag2, a coarser mesh of k-points may change the gradient by up to a quarter, or by 0.04 × 10²¹ V/m² where it is small.", "Where the asymmetry is near 1, Vzz's sign and axis say little."]}, "run_times": {"this_property": ["r²SCAN single point with electric field gradients, 2 runs (10 atoms): 30 s (800 k-points) and 65 s (1,600 k-points) on 16 vCPUs (Intel Xeon)."]}}